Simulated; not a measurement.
{"formula": "Sr4ScRh2O9", "space_group": "P321", "property": "relaxed structure and formation energy", "method": {"name": "r²SCAN", "program": "dft", "known_error": "On oxides and halides in our tests, it missed measured formation enthalpies by 0.07 eV per atom and volumes by 1% on average. Its competing phases and elements may have used any of our builds. Put on one zero, their energies agreed within 0.13 meV per atom in nine of ten, but about one magnetic run in fifty ended in another state."}, "notes": ["A learned potential took the relaxation's first steps, and DFT finished it. No distortion of lower symmetry was looked for, except any that an order of spins or orbitals brings, so the crystal may be unstable against one.", "The hull is built from a list of measured and predicted phases of these elements, in the same method. Most of those were relaxed by a learned potential and then loosely by DFT, which in a few left the potential's cell as it was.", "In our tests the cohesive energies of 22 transition metals missed by 0.4 eV per atom on average, and a compound carries its elements' errors in proportion.", "A label such as Sr1 counts that element's sites, in the structure's order.", "The formation energy is relative to fcc Sr (ferromagnetic in r²SCAN, unlike the real metal; the moments lower that metal by about 8 meV per Sr atom), hcp Sc (ferromagnetic in r²SCAN, unlike the real metal; the moments lower that metal by about 40 meV per Sc atom), fcc Rh and O₂ molecules.", "Our list of phases has no other structure of this formula, so none was compared.", "Its gap is called direct or indirect in the zone of the magnetic cell, which is twice as large as the crystal's primitive cell and folds its bands.", "The calculation leaves out spin–orbit coupling, which is strong on Rh, and can change or remove the moments, and with them the order and any gap.", "r²SCAN can choose the wrong magnetic order, or give one to a crystal that really has none."], "caution": "Some of these results are doubtful; see the notes after them.", "values": {"formation_energy_eV_per_atom": -2.547, "energy_above_hull_meV_per_atom": 0, "cohesive_energy_eV_per_atom": 5.53, "band_gap_eV": 0.47, "gap_is_direct": true, "least_direct_gap_eV": 0.47, "density_g_per_cm3": 5.68, "volume_Å3_per_atom": 13.61, "magnetic_order": "antiferromagnetic", "kind_of_order_is_decided_in_this_method": true, "net_moment_μB_per_formula_unit": 0.0, "dimensions_of_bonding": 3, "is_polar": false, "nearest_neighbours_Å": {"Rh–O": 1.99, "Sc–O": 2.11, "Sr–O": 2.42}, "neighbours": {"Sr1": "8 O at 2.45 to 2.72 Å", "Sr2": "10 O at 2.54 to 3.13 Å", "Sr3": "9 O at 2.42 to 3.10 Å", "Sc1 and Sc2": "6 O at 2.11 to 2.15 Å [ScO₆ trigonal prism]", "Rh1, Rh2 and Rh3": "6 O at 1.99 to 2.07 Å and 1 Rh at 2.57 to 2.58 Å [RhO₆ octahedron, angles 84 to 97°]", "O1 and O3": "2 Rh at 2.03 to 2.07 Å (77 to 79° apart) and 4 Sr at 2.54 to 2.72 Å", "O2 and O4": "1 Rh at 2.01 to 2.02 Å, 1 Sc at 2.13 to 2.15 Å (Rh–O–Sc 82°) and 4 Sr at 2.45 to 3.01 Å", "O5": "1 Rh at 1.99 Å, 1 Sc at 2.11 Å (Rh–O–Sc 83°) and 4 Sr (2 at 2.42 to 2.70 and 2 at 3.10 to 3.13 Å)"}, "shortest_distances_of_other_pairs_Å": {"Sc–Rh": 2.72, "Sr–Rh": 3.19, "Sr–Sc": 3.52, "Sr–Sr": 3.53}, "lowest_mixture_of_other_formulas": [{"formula": "Sr3ScRhO6", "space_group": "R-3c", "share_of_atoms": 0.688, "formation_energy_eV_per_atom": -2.846, "structure_is_from": "the Materials Project"}, {"formula": "SrRhO3", "space_group": "Cmcm", "share_of_atoms": 0.312, "formation_energy_eV_per_atom": -1.853, "structure_is_by_analogy": true}], "energy_above_that_mixture_meV_per_atom": -12}, "structure": {"cell": {"a": 9.689, "c": 8.038}, "sites": [["Sr", "3e", 0.3644, 0, 0], ["Sr", "3f", 0.3241, 0, 0.5], ["Sr", "6g", 0.03, 0.6958, 0.7505], ["Sc", "1a", 0, 0, 0], ["Sc", "2d", "1/3", "2/3", 0.2372], ["Rh", "2c", 0, 0, 0.3399], ["Rh", "2d", "1/3", "2/3", 0.5756], ["Rh", "2d", "1/3", "2/3", 0.8963], ["O", "3f", 0.8379, 0, 0.5], ["O", "6g", 0.0052, 0.1635, 0.1814], ["O", "6g", 0.1568, 0.5107, 0.7364], ["O", "6g", 0.1805, 0.684, 0.0542], ["O", "6g", 0.1879, 0.6888, 0.4177]], "relaxed_in": "r²SCAN", "before_relaxation": {"source": "a guess, made by putting other elements into another crystal's structure, and relaxing or resizing it with learned potentials", "space_group": "P321", "cell": {"a": 9.692, "c": 8.027}, "sites": [["Sr", "3e", 0.3667, 0, 0], ["Sr", "3f", 0.326, 0, 0.5], ["Sr", "6g", 0.0309, 0.6979, 0.7502], ["Sc", "1a", 0, 0, 0], ["Sc", "2d", "1/3", "2/3", 0.24], ["Rh", "2c", 0, 0, 0.3372], ["Rh", "2d", "1/3", "2/3", 0.5746], ["Rh", "2d", "1/3", "2/3", 0.899], ["O", "3f", 0.8408, 0, 0.5], ["O", "6g", 0.0066, 0.1654, 0.1794], ["O", "6g", 0.1575, 0.5117, 0.7375], ["O", "6g", 0.1792, 0.6824, 0.0562], ["O", "6g", 0.1876, 0.6915, 0.4169]]}}, "notes_on_the_results": {"notes": ["Through its 8 O, Sr1 shares faces with 4 Sr and 2 Rh, edges with 4 Sr and 3 Sc, and corners with 4 Sr and 4 Rh. Through its 10 O, Sr2 shares faces with 6 Sr and 4 Rh, edges with 2 Sr and 2 Sc, and corners with 6 Sr, 2 Sc and 2 Rh. Through its 9 O, Sr3 shares faces with 6 Sr and 3 Rh, edges with 2 Sr and 2 Sc, and corners with 4 Sr, 2 Sc and 3 Rh. Through its 6 O, each Sc shares faces with 2 Rh, edges with 9 Sr, and corners with 6 Sr. Through its 6 O, each Rh shares faces with 6 Sr, 1 Sc and 1 Rh, and corners with 6 Sr.", "The relaxed crystal is itself among the listed phases, one built by analogy with a form of Sr₄FeRh₂O₉.", "Without a U, the gap in r²SCAN of a compound with moments on an open d shell can be several times too narrow."]}, "run_times": {"relaxation_and_ground_state": ["The learned potential PET-MAD, first guess at the structure, which DFT may not use (48 atoms): 18 s on 4 vCPUs (AMD EPYC).", "r²SCAN single point, 29 runs (spin-polarised): from 12 s (48 atoms, 18 k-points) to 3.8 min (96 atoms, 24 k-points, light settings) on 16 vCPUs, summing to 38 min.", "r²SCAN single point (48 atoms, 3×3×3 k-mesh, light settings): 56 s on 4 vCPUs (Intel Xeon).", "r²SCAN relaxation (48 atoms, 36 k-points, spin-polarised, 6 steps): 99 s on 16 vCPUs (Intel Xeon).", "r²SCAN single point, 22 runs (spin-polarised, light settings): from 41 s (48 atoms, 3×3×3 k-mesh) to 6.8 min (96 atoms, 24 k-points) on 16 vCPUs, summing to 66 min.", "r²SCAN single point with band energies, 2 runs (96 atoms, 36 k-points, spin-polarised): 1.9 min (bands at 14 k-points) and 8.4 min (bands at 25 k-points) on 16 vCPUs.", "Together these used 31 vCPU-hours."]}}